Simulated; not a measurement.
{"formula": "La3Ir4Zn4", "space_group": "Immm", "property": "electric field gradients and quadrupole couplings", "method": {"name": "r²SCAN", "program": "dft", "known_error": "These runs use's own PAW data, which differ from the ground state's."}, "notes": ["The gradients are for atoms at rest. Vzz is the tensor's principal value of largest size. A coupling is the size of eQVzz/h, for the isotope's tabulated quadrupole moment Q (Stone, IAEA, INDC(NDS)-0833, 2021). A site's number counts its element's sites in the structure's order.", "Spin–orbit coupling is left out, which can move the gradients at and beside Ir. In our tests it moved some heavy elements' by next to nothing, and Bi's in Bi₂Se₃ by over half."], "caution": "Some of these results are doubtful; see the notes after them.", "values": {"sites": {"La1": {"Vzz_1e21_V_per_m2": -2.36, "asymmetry": 0.83, "isotope": "139La", "quadrupole_coupling_size_MHz": 11.8, "highest_NQR_line_MHz": 2.34}, "La2": {"Vzz_1e21_V_per_m2": -6.84, "asymmetry": 0.87, "isotope": "139La", "quadrupole_coupling_size_MHz": 34.1, "highest_NQR_line_MHz": 6.7}, "Ir1": {"Vzz_1e21_V_per_m2": 21.9, "asymmetry": 0.06, "Vzz_axis": "along a", "isotope": "191Ir", "quadrupole_coupling_size_MHz": 432, "highest_NQR_line_MHz": 216}, "Ir2": {"Vzz_1e21_V_per_m2": 22.6, "asymmetry": 0.23, "Vzz_axis": "along c", "isotope": "191Ir", "quadrupole_coupling_size_MHz": 445, "highest_NQR_line_MHz": 224}, "Zn": {"Vzz_1e21_V_per_m2": 2.02, "asymmetry": 0.85, "isotope": "67Zn", "quadrupole_coupling_size_MHz": 5.97, "highest_NQR_line_MHz": 1.62}}}, "structure": {"cell": {"a": 4.222, "b": 7.222, "c": 14.228}, "sites": [["La", "2a", 0, 0, 0], ["La", "4j", 0.5, 0, 0.37], ["Ir", "4h", 0, 0.18, 0.5], ["Ir", "4i", 0, 0, 0.2174], ["Zn", "8l", 0, 0.3124, 0.3297]], "relaxed_in": "r²SCAN", "starting_structure": "a calculated one from the Alexandria database"}, "ground_state": {"method": "r²SCAN", "program": "dft", "energy_above_hull_meV_per_atom": 62, "magnetic_order": "none"}, "notes_on_the_results": {"notes": ["By Löwdin's projections in the DFT code, Ir1's d orbitals hold 8.28 electrons, and dxy + dx²−y² − (dxz + dyz)/2 − dz² is −0.11, with z along the axis of Vzz; Ir2's d orbitals hold 8.46 electrons, and dxy + dx²−y² − (dxz + dyz)/2 − dz² is −0.03, with z along the axis of Vzz. These counts move charge from anions to cations, so they compare only between sites with like neighbours, and to about 0.03 electron. A positive imbalance makes Vzz more positive, but uneven p orbitals, which aren't counted, often outweigh it.", "The gradient at Ir1 and Ir2 is less sure than the known error says.", "At La1, La2 and Zn, a coarser mesh of k-points may change the gradient by up to a quarter, or by 0.04 × 10²¹ V/m² where it is small.", "Where the asymmetry is near 1, Vzz's sign and axis say little."]}, "run_times": {"this_property": ["r²SCAN single point with electric field gradients (11 atoms, 960 k-points): 71 s on 4 vCPUs (Intel Xeon).", "r²SCAN single point with electric field gradients on a coarser k-mesh as a check (11 atoms, 432 k-points): 54 s on 4 vCPUs (Intel Xeon).", "r²SCAN single point (11 atoms, 432 k-points): 47 s on 4 vCPUs (AMD EPYC).", "Together these used 11 vCPU-minutes."]}}